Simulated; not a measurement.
{"formula": "K2AuBi", "space_group": "Cmcm", "property": "orbital make-up of the electronic states", "method": {"name": "r²SCAN+rVV10, with Löwdin's projections of the states", "program": "our DFT code", "known_error": "In our tests on 61 crystals, our DFT code and VASP agreed within 0.05 eV on a centre and 1 point on a share nine times in ten, but another choice of orbitals often changes a share by 10 to 60% of itself, and typically moves a centre by 0.1 eV, or by 0.3 for an early metal's d and 0.7 for a metal's p."}, "notes": ["Our DFT code projects the states on free atoms' orbitals, made orthogonal by Löwdin's method, and our own script averages over energy, so counts and shares are approximate.", "A shell's centre is the mean energy of the middle 80% of its filled states, over all its element's atoms, and its marks are the means around their 10% and 90% points. Its count includes its share of the bonds, so a formally empty shell has one too.", "Energies are from the valence-band top, and states are counted down to −12 eV, or −17 for K 3p, Bi 6s and Bi 6p. A shell may have gaps between its marks, so its centre is a mean and needn't be a level. Weight in a distant band can pull a mark far out, and the centre too.", "The shares of the highest filled and the lowest empty state are means over any states that are degenerate with them. Those within 0.3 eV can differ, since a flatter band nearby can outweigh that state.", "These states are calculated without spin–orbit coupling, which would split Au 5d and Bi 6p.", "The remaining notes are on the crystal's structure and ground state.", "With spin–orbit coupling a gap in r²SCAN+rVV10 is usually too narrow, so it needn't be nearer the real one than the gap without."], "caution": "Some of these results are doubtful; see the notes after them.", "values": {"filled_shells": {"K 3p": {"electrons_per_atom": 6.0, "centre_eV": -14.82, "lower_mark_eV": -14.9, "upper_mark_eV": -14.7}, "Au 5d": {"electrons_per_atom": 9.8, "centre_eV": -3.6, "lower_mark_eV": -4.3, "upper_mark_eV": -2.9}, "Bi 6s": {"electrons_per_atom": 1.8, "centre_eV": -10.21, "lower_mark_eV": -10.5, "upper_mark_eV": -7.4}, "Bi 6p": {"electrons_per_atom": 4.3, "centre_eV": -1.33, "lower_mark_eV": -4.1, "upper_mark_eV": -0.3}}, "shares_within_0.3_eV_of_the_valence_band_top_percent": {"Bi 6p": 80, "Au 5d": 9, "the rest": 11}, "shares_within_0.3_eV_of_the_conduction_band_bottom_percent": {"Bi 6p": 7, "Bi 6s": 2, "Au 5d": 1, "the rest": 91}, "shares_of_the_highest_filled_state_percent": {"Bi 6p": 82, "Au 5d": 10, "the rest": 8}, "shares_of_the_lowest_empty_state_percent": {"Bi 6p": 2, "the rest": 98}}, "structure": {"cell": {"a": 10.576, "b": 7.872, "c": 6.583}, "sites": [["K", "8g", 0.1702, 0.3214, 0.25], ["Au", "4a", 0, 0, 0], ["Bi", "4c", 0, 0.721, 0.25]], "relaxed_in": "r²SCAN+rVV10", "starting_structure": "a calculated one from the Materials Project"}, "ground_state": {"method": "r²SCAN+rVV10", "program": "our DFT code", "energy_above_hull_meV_per_atom": 0, "magnetic_order": "none"}, "notes_on_the_results": {"notes": ["The highest energy at which K 3p holds most of the states is −14.67 eV, and the next band begins 4.00 eV above that.", "The rest of the states lies in shells that aren't named, such as most elements' outer s, or in no orbital, as between the atoms. At the conduction-band bottom it is so large that the named shells are a poor description. Most metals' empty p shells aren't projected on, so their neighbours' counts and shares take in part of that weight.", "The remaining notes are on the crystal's structure and ground state.", "Spin–orbit coupling narrows the gap in r²SCAN+rVV10 little, if at all. In our tests on such compounds of Pb, Bi or Po, that gap was typically 20 to 30% narrower than HSE06's, which may itself be too wide."]}, "run_times": {"this_property": ["Our DFT code, r²SCAN+rVV10 single point with density of states (8 atoms, 4×4×4 k-mesh, 9×9×9 k-mesh for the density of states): 20 s on 16 vCPUs (AMD EPYC)."]}}